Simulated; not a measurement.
{"formula": "Y3SbS6", "space_group": "Cmc2_1", "property": "Bader charges", "method": {"name": "r²SCAN, with Bader's analysis of the density", "program": "our DFT code", "known_error": "In our tests on over 100 crystals, our DFT code's and VASP's mean charges of an element differed by 0.01 e in the median, and by about 0.3 e at most, in perchlorates, where our DFT code's match a calculation with all the electrons."}, "notes": ["Sites are numbered by element in the order of the structure's list, and are given only where an element's atoms differ by 0.05 e or more.", "A Bader charge is not an oxidation state: in a salt it's usually smaller, and in an alloy it also counts how the atoms share the space.", "Our own script averages the atoms' charges, and gives any maximum of the density on a bond between two like atoms of a non-metal or metalloid to those atoms.", "The values leave out spin–orbit coupling.", "The remaining notes are on the crystal's structure and ground state.", "The gap in r²SCAN is typically 20 to 30% too narrow, by our tests."], "values": {"mean_charges_e": {"Y": 2.05, "Sb": 1.25, "S": -1.23}, "charges_of_unlike_sites_e": {"S1": -1.19, "S2": -1.25, "S3": -1.35, "S4": -1.14}, "mean_basin_volumes_Å3": {"Y": 14.8, "Sb": 23.2, "S": 28.8}}, "structure": {"cell": {"a": 10.589, "b": 13.339, "c": 6.809}, "sites": [["Y", "4a", 0, 0.0956, 0], ["Y", "8b", 0.1854, 0.3986, 0.0898], ["Sb", "4a", 0, 0.3215, 0.6115], ["S", "4a", 0, 0.269, 0.2277], ["S", "4a", 0, 0.4866, 0.8578], ["S", "8b", 0.1656, 0.0293, 0.2907], ["S", "8b", 0.1666, 0.2336, 0.8052]], "relaxed_in": "r²SCAN", "starting_structure": "a calculated one from the Alexandria database"}, "ground_state": {"method": "r²SCAN", "program": "our DFT code", "energy_above_hull_meV_per_atom": 67, "magnetic_order": "none"}, "run_times": {"this_property": ["Our DFT code, r²SCAN single point with Bader charges (20 atoms, 90 k-points): 50 s on 4 vCPUs (AMD EPYC)."]}}